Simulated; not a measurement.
{"formula": "Rb3NaCe2Se6", "space_group": "C2/m", "property": "effective masses", "method": {"name": "r²SCAN+rVV10 without spin–orbit coupling or phonons, as the bare bands' conductivity masses, averaged over each edge's carriers at 300 K", "program": "The DFT code and BoltzTraP2 26.3.1"}, "notes": ["A carrier's mass is the harmonic mean over directions.", "The distance to the next band is the least at one k-point, among the states within 0.1 eV of the edge.", "A density-of-states mass gives the effective density of states at 300 K, and can lie under the conductivity mass where a band isn't parabolic.", "Values are capped at 50 mₑ. A heavier mass is only rough, and the interpolation's noise can make it far too light.", "Coordinates of k are in the reciprocal axes of the conventional cell.", "The remaining notes are on the crystal's structure and ground state.", "r²SCAN leaves the 4f electron of trivalent Ce at the Fermi level, which can make an insulator a metal. A partly filled 4f shell has several states in r²SCAN, and a calculation can end in one that is up to 0.1 eV per atom above the lowest.", "The gap in r²SCAN+rVV10 is typically 20 to 30% too narrow, by our tests."], "caution": "Some of these results are doubtful; see the notes after them.", "values": {"electron_mass_mₑ": "over 50", "electron_masses_by_direction_mₑ": {"along a": "over 50", "along b": "over 50", "normal to the ab plane": "over 50"}, "electron_density_of_states_mass_mₑ": 27, "effective_density_of_conduction_states_at_300_K_per_cm3": 3.5e+21, "conduction_bottom_at": "zone-boundary point k = (0, 0, 0.5)", "distance_to_the_next_conduction_band_eV": 0.0, "hole_mass_mₑ": 3.0, "hole_masses_by_direction_mₑ": {"along b": 2.2, "at 4° from a": 2.2, "at 4° from the normal to the ab plane": 11}, "hole_density_of_states_mass_mₑ": 8.9, "effective_density_of_valence_states_at_300_K_per_cm3": 6.7e+20, "valence_top_at": "zone-boundary point k = (0.5, 0.5, 0)", "distance_to_the_next_valence_band_eV": 0.0}, "structure": {"cell": {"a": 7.465, "b": 12.918, "c": 8.202, "beta": 107.47}, "sites": [["Rb", "2a", 0, 0, 0], ["Rb", "4g", 0, 0.343, 0], ["Na", "2d", 0, 0.5, 0.5], ["Ce", "4h", 0, 0.1675, 0.5], ["Se", "4i", 0.2114, 0, 0.6949], ["Se", "8j", 0.2448, 0.322, 0.7006]], "relaxed_in": "r²SCAN+rVV10", "starting_structure": "a calculated one from the Alexandria database"}, "ground_state": {"method": "r²SCAN+rVV10", "program": "dft", "energy_above_hull_meV_per_atom": 0, "magnetic_order": "none"}, "notes_on_the_results": {"notes": ["Electrons, whose edge lies at the zone-boundary point k = (0, 0, 0.5): 100 mₑ along a, 110 along b and 3800 normal to the ab plane, with a harmonic mean of 150. Their density-of-states mass, with all bands and valleys, is 26.9 mₑ. At the edge's own wavevector, the next band lies 0.05 eV higher. Among the states within 0.1 eV of the edge, that vertical distance falls to zero.", "With spin–orbit coupling the valence top is at Γ, so the holes' masses may differ from these.", "The conduction band may be cerium's 4f, which r²SCAN misplaces.", "The remaining notes are on the crystal's structure and ground state.", "Its Ce comes out tetravalent, with no moment, which is doubtful in a compound without N, O, F or Cl: in our tests Ce was trivalent in all 30 such compounds that had a gap and a measured structure, though most of their formulas ask for that. So the real crystal, if it exists, may have moments on Ce, and then a narrower gap or none, whatever the method's usual error."], "on_the_method": {"known_error": "We have no test on bands as narrow as its electrons', whose masses depend strongly on the functional, and whose real carriers often hop as small polarons."}}, "run_times": {"this_property": ["r²SCAN+rVV10 single point with band energies, 5 runs (12 atoms, 3×3×3 k-mesh): from 14 s (bands at 55 k-points) to 61 s (bands at 320 k-points) on 16 vCPUs (Intel Xeon), summing to 3.2 min.", "BoltzTraP2, band interpolation and Boltzmann transport (12 atoms, 22 bands, 571 irreducible k-points): 9 s on 4 vCPUs (AMD EPYC).", "Together these used 52 vCPU-minutes."]}}